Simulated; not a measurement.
{"series": "Core levels of the products of the adsorption of SF6 on TiN(111)", "what_changes": "how the surface is ended", "about": "These values are gathered from the members' own records, and the series may have further members that aren't given here. A pair of members is compared in the methods that have both. The methods disagree on it if two put it in opposite orders, each by more than any stated margin, and it's otherwise too close to tell if one is within that margin. Signs are counted likewise. A percentage is null where the mean size is within the margin. Agreement between methods doesn't show that they're right.", "quantities": [{"quantity": "F 1s binding energy from the Fermi level, in eV", "methods_and_checks": ["Plane-wave PAW DFT in VASP 6.6.1, as the difference of total energies with and without a core hole, corrected on a surface for the hole's periodic images. Each functional takes the same structure, which r²SCAN+rVV10 in our DFT code relaxed, mostly from a learned potential's proposal. Each element's binding energies are tied to one measured line, so the functionals' agreement on their size shows little, and it's their changes between members that test them. The runs have a frozen core, and on our test molecules r²SCAN's 2p shifts of Al, Si, P and S were on average 6 to 7% larger than all-electron PySCF's, by up to 0.6 eV, and some metals' were off by as large a share or more. A small shift whose initial- and final-state parts nearly cancel can be off by a larger one. A member with unlike atoms of an element gives the sort that its note names. Unless the quantity names an element, that atom can be of another element from one member to the next, as the one that binds comes first. Outside metals each face has its own zero, its vacuum level, so a change of binding energy between faces includes that of their potentials, and spectra wouldn't show it as it stands. Members can differ in their site and coverage, and their own records have the known errors."], "members": [{"member": "TiN(111), with a full layer of NH in the places of the next N", "note": "1s of F, bonded to Ti of the surface; its sort is unchecked against measurements", "r²SCAN": 684.06, "RPBE": 683.86, "PBEsol": 684.02}, {"member": "TiN(111), with a full layer of O in the places of the next N, and H on one O in three", "note": "1s of F, bonded to Ti of the surface; its sort is unchecked against measurements", "r²SCAN": 684.75, "RPBE": 684.61, "PBEsol": 684.68}], "agreement": {"margin": 0.1, "all methods": {"on_each_member's_sign": {"agree": 2, "disagree": 0}, "on_each_pair's_order": {"agree": 1, "disagree": 0}}, "RPBE against r²SCAN": {"on_each_member's_sign": {"agree": 2, "disagree": 0}, "on_each_pair's_order": {"agree": 1, "disagree": 0}, "mean_difference": -0.17, "mean_absolute_difference_as_percent_of_the_mean_size": 0.0, "mean_absolute_difference_in_changes_between_members_as_percent_of_their_mean_size": 8.7}, "PBEsol against r²SCAN": {"on_each_member's_sign": {"agree": 2, "disagree": 0}, "on_each_pair's_order": {"agree": 1, "disagree": 0}, "mean_difference": -0.055, "mean_absolute_difference_as_percent_of_the_mean_size": 0.0, "mean_absolute_difference_in_changes_between_members_as_percent_of_their_mean_size": 4.3}}}, {"quantity": "shift from free SF6's F bonded to S, in eV", "methods_and_checks": ["Plane-wave PAW DFT in VASP 6.6.1, as the difference of total energies with and without a core hole, corrected on a surface for the hole's periodic images. Each functional takes the same structure, which r²SCAN+rVV10 in our DFT code relaxed, mostly from a learned potential's proposal. Each element's binding energies are tied to one measured line, so the functionals' agreement on their size shows little, and it's their changes between members that test them. The runs have a frozen core, and on our test molecules r²SCAN's 2p shifts of Al, Si, P and S were on average 6 to 7% larger than all-electron PySCF's, by up to 0.6 eV, and some metals' were off by as large a share or more. A small shift whose initial- and final-state parts nearly cancel can be off by a larger one. A member with unlike atoms of an element gives the sort that its note names. Unless the quantity names an element, that atom can be of another element from one member to the next, as the one that binds comes first. Outside metals each face has its own zero, its vacuum level, so a change of binding energy between faces includes that of their potentials, and spectra wouldn't show it as it stands. Members can differ in their site and coverage, and their own records have the known errors."], "members": [{"member": "TiN(111), with a full layer of NH in the places of the next N", "note": "1s of F, bonded to Ti of the surface; counted from free SF6's F bonded to S; its sort is unchecked against measurements", "r²SCAN": -8.39, "RPBE": -8.34, "PBEsol": -8.24}, {"member": "TiN(111), with a full layer of O in the places of the next N, and H on one O in three", "note": "1s of F, bonded to Ti of the surface; counted from free SF6's F bonded to S; its sort is unchecked against measurements", "r²SCAN": -6.65, "RPBE": -6.62, "PBEsol": -6.55}], "agreement": {"margin": 0.1, "all methods": {"on_each_member's_sign": {"agree": 2, "disagree": 0}, "on_each_pair's_order": {"agree": 1, "disagree": 0}}, "RPBE against r²SCAN": {"on_each_member's_sign": {"agree": 2, "disagree": 0}, "on_each_pair's_order": {"agree": 1, "disagree": 0}, "mean_difference": 0.04, "mean_absolute_difference_as_percent_of_the_mean_size": 0.5, "mean_absolute_difference_in_changes_between_members_as_percent_of_their_mean_size": 1.1}, "PBEsol against r²SCAN": {"on_each_member's_sign": {"agree": 2, "disagree": 0}, "on_each_pair's_order": {"agree": 1, "disagree": 0}, "mean_difference": 0.125, "mean_absolute_difference_as_percent_of_the_mean_size": 1.7, "mean_absolute_difference_in_changes_between_members_as_percent_of_their_mean_size": 2.9}}}, {"quantity": "S 2p3/2 binding energy from the Fermi level, in eV", "methods_and_checks": ["Plane-wave PAW DFT in VASP 6.6.1, as the difference of total energies with and without a core hole, corrected on a surface for the hole's periodic images. Each functional takes the same structure, which r²SCAN+rVV10 in our DFT code relaxed, mostly from a learned potential's proposal. Each element's binding energies are tied to one measured line, so the functionals' agreement on their size shows little, and it's their changes between members that test them. The runs have a frozen core, and on our test molecules r²SCAN's 2p shifts of Al, Si, P and S were on average 6 to 7% larger than all-electron PySCF's, by up to 0.6 eV, and some metals' were off by as large a share or more. A small shift whose initial- and final-state parts nearly cancel can be off by a larger one. A member with unlike atoms of an element gives the sort that its note names. Unless the quantity names an element, that atom can be of another element from one member to the next, as the one that binds comes first. Outside metals each face has its own zero, its vacuum level, so a change of binding energy between faces includes that of their potentials, and spectra wouldn't show it as it stands. Members can differ in their site and coverage, and their own records have the known errors."], "members": [{"member": "TiN(111), with a full layer of NH in the places of the next N", "note": "2p3/2 of S in F4S (which has no bond to the surface), bonded to 4 F; its own record has a doubt; its sort is unchecked against measurements", "r²SCAN": 168.45, "RPBE": 168.19, "PBEsol": 168.19}, {"member": "TiN(111), with a full layer of O in the places of the next N, and H on one O in three", "note": "2p3/2 of S in F4S (which has no bond to the surface), bonded to 4 F; its own record has a doubt; its sort is unchecked against measurements", "r²SCAN": 168.41, "RPBE": 168.15, "PBEsol": 168.14}], "agreement": {"margin": 0.1, "all methods": {"on_each_member's_sign": {"agree": 2, "disagree": 0}, "on_each_pair's_order": {"agree": 0, "disagree": 0, "too_close_to_tell": 1}}, "RPBE against r²SCAN": {"on_each_member's_sign": {"agree": 2, "disagree": 0}, "on_each_pair's_order": {"agree": 0, "disagree": 0, "too_close_to_tell": 1}, "mean_difference": -0.26, "mean_absolute_difference_as_percent_of_the_mean_size": 0.2, "mean_absolute_difference_in_changes_between_members_as_percent_of_their_mean_size": null}, "PBEsol against r²SCAN": {"on_each_member's_sign": {"agree": 2, "disagree": 0}, "on_each_pair's_order": {"agree": 0, "disagree": 0, "too_close_to_tell": 1}, "mean_difference": -0.265, "mean_absolute_difference_as_percent_of_the_mean_size": 0.2, "mean_absolute_difference_in_changes_between_members_as_percent_of_their_mean_size": null}}}, {"quantity": "shift from free SF6's S bonded to 6 F, in eV", "methods_and_checks": ["Plane-wave PAW DFT in VASP 6.6.1, as the difference of total energies with and without a core hole, corrected on a surface for the hole's periodic images. Each functional takes the same structure, which r²SCAN+rVV10 in our DFT code relaxed, mostly from a learned potential's proposal. Each element's binding energies are tied to one measured line, so the functionals' agreement on their size shows little, and it's their changes between members that test them. The runs have a frozen core, and on our test molecules r²SCAN's 2p shifts of Al, Si, P and S were on average 6 to 7% larger than all-electron PySCF's, by up to 0.6 eV, and some metals' were off by as large a share or more. A small shift whose initial- and final-state parts nearly cancel can be off by a larger one. A member with unlike atoms of an element gives the sort that its note names. Unless the quantity names an element, that atom can be of another element from one member to the next, as the one that binds comes first. Outside metals each face has its own zero, its vacuum level, so a change of binding energy between faces includes that of their potentials, and spectra wouldn't show it as it stands. Members can differ in their site and coverage, and their own records have the known errors."], "members": [{"member": "TiN(111), with a full layer of NH in the places of the next N", "note": "2p3/2 of S in F4S (which has no bond to the surface), bonded to 4 F; counted from free SF6's S bonded to 6 F; its own record has a doubt; its sort is unchecked against measurements", "r²SCAN": -9.2, "RPBE": -8.98, "PBEsol": -8.84}, {"member": "TiN(111), with a full layer of O in the places of the next N, and H on one O in three", "note": "2p3/2 of S in F4S (which has no bond to the surface), bonded to 4 F; counted from free SF6's S bonded to 6 F; its own record has a doubt; its sort is unchecked against measurements", "r²SCAN": -8.19, "RPBE": -8.06, "PBEsol": -7.87}], "agreement": {"margin": 0.1, "all methods": {"on_each_member's_sign": {"agree": 2, "disagree": 0}, "on_each_pair's_order": {"agree": 1, "disagree": 0}}, "RPBE against r²SCAN": {"on_each_member's_sign": {"agree": 2, "disagree": 0}, "on_each_pair's_order": {"agree": 1, "disagree": 0}, "mean_difference": 0.175, "mean_absolute_difference_as_percent_of_the_mean_size": 2.0, "mean_absolute_difference_in_changes_between_members_as_percent_of_their_mean_size": 8.9}, "PBEsol against r²SCAN": {"on_each_member's_sign": {"agree": 2, "disagree": 0}, "on_each_pair's_order": {"agree": 1, "disagree": 0}, "mean_difference": 0.34, "mean_absolute_difference_as_percent_of_the_mean_size": 3.9, "mean_absolute_difference_in_changes_between_members_as_percent_of_their_mean_size": 4.0}}}, {"quantity": "shift from the substrate's own line, of a surface atom that the species has changed, in eV", "methods_and_checks": ["Plane-wave PAW DFT in VASP 6.6.1, as the difference of total energies with and without a core hole, corrected on a surface for the hole's periodic images. Each functional takes the same structure, which r²SCAN+rVV10 in our DFT code relaxed, mostly from a learned potential's proposal. Each element's binding energies are tied to one measured line, so the functionals' agreement on their size shows little, and it's their changes between members that test them. The runs have a frozen core, and on our test molecules r²SCAN's 2p shifts of Al, Si, P and S were on average 6 to 7% larger than all-electron PySCF's, by up to 0.6 eV, and some metals' were off by as large a share or more. A small shift whose initial- and final-state parts nearly cancel can be off by a larger one. A member with unlike atoms of an element gives the sort that its note names. Unless the quantity names an element, that atom can be of another element from one member to the next, as the one that binds comes first. Outside metals each face has its own zero, its vacuum level, so a change of binding energy between faces includes that of their potentials, and spectra wouldn't show it as it stands. Members can differ in their site and coverage, and their own records have the known errors."], "members": [{"member": "TiN(111), with a full layer of NH in the places of the next N", "note": "2p3/2 of surface Ti bonded to 3 N, and to 2 F of the species; its sort is unchecked against measurements", "r²SCAN": 1.48, "RPBE": 1.29, "PBEsol": 1.22}, {"member": "TiN(111), with a full layer of O in the places of the next N, and H on one O in three", "note": "2p3/2 of surface Ti bonded to 3 O, and to 2 F of the species; its sort is unchecked against measurements", "r²SCAN": 1.76, "RPBE": 1.6, "PBEsol": 1.56}], "agreement": {"margin": 0.1, "all methods": {"on_each_member's_sign": {"agree": 2, "disagree": 0}, "on_each_pair's_order": {"agree": 1, "disagree": 0}}, "RPBE against r²SCAN": {"on_each_member's_sign": {"agree": 2, "disagree": 0}, "on_each_pair's_order": {"agree": 1, "disagree": 0}, "mean_difference": -0.175, "mean_absolute_difference_as_percent_of_the_mean_size": 10.8, "mean_absolute_difference_in_changes_between_members_as_percent_of_their_mean_size": 10.7}, "PBEsol against r²SCAN": {"on_each_member's_sign": {"agree": 2, "disagree": 0}, "on_each_pair's_order": {"agree": 1, "disagree": 0}, "mean_difference": -0.23, "mean_absolute_difference_as_percent_of_the_mean_size": 14.2, "mean_absolute_difference_in_changes_between_members_as_percent_of_their_mean_size": 21.4}}}]}